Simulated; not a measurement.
{"formula": "Tl2CeU2S6", "space_group": "C2/m", "property": "electric field gradients and quadrupole couplings", "method": {"name": "r²SCAN+rVV10", "program": "dft", "known_error": "In our tests on 74 crystals, none a known magnet or with a U, 83 quadrupole couplings lay typically 10% from the measured ones, but small ones can be far off, and in four salts with nearly degenerate d orbitals Fe's Mössbauer splittings were mostly 1.6 to 3 times too large."}, "notes": ["The gradients are for atoms at rest. Vzz is the tensor's principal value of largest size. A coupling is the size of eQVzz/h, for the isotope's tabulated quadrupole moment Q (Stone, IAEA, INDC(NDS)-0833, 2021). A site's number counts its element's sites in the structure's order.", "Spin–orbit coupling is left out, which can move the gradients at and beside Tl, Ce and U. In our tests it moved some heavy elements' by next to nothing, and Bi's in Bi₂Se₃ by over half.", "We haven't compared a gradient at Tl with measurement, so the known error doesn't cover it.", "The gradients are those of the magnetic state, whose order, uneven filling of the orbitals or slight distortion can give a site a gradient or an asymmetry that the structure's symmetry forbids. Where it makes a site's atoms differ, the largest is given. An NQR line leaves out the hyperfine field of that order, which would split it.", "The remaining notes are on the crystal's structure and ground state.", "r²SCAN leaves the 4f electron of trivalent Ce at the Fermi level, which can make an insulator a metal. A partly filled 4f shell has several states in r²SCAN, and a calculation can end in one that is up to 0.1 eV per atom above the lowest.", "A partly filled 5f shell has several states in r²SCAN, and a calculation can end in one that is up to 0.1 eV per atom above the lowest, with another gap and another ranking of the magnetic orders.", "The ground state's moments on uranium are the spins alone, without the orbital moments that spin–orbit coupling brings. The real moments on uranium, and their order, may be quite different, or they may vanish.", "r²SCAN puts the filled 5f levels of uranium too high and the empty ones too low, which can close a gap, and then makes its magnetic order unreliable.", "r²SCAN+rVV10 can give a metal moments that are too large, or that the real one lacks, and can choose the wrong order."], "caution": "Some of these results are doubtful; see the notes after them.", "structure": {"cell": {"a": 7.061, "b": 12.429, "c": 7.724, "beta": 107.51}, "sites": [["Tl", "4g", 0, 0.1652, 0], ["Ce", "2c", 0, 0, 0.5], ["U", "4h", 0, 0.3344, 0.5], ["S", "4i", 0.2764, 0, 0.2996], ["S", "8j", 0.2361, 0.1726, 0.6993]], "relaxed_in": "r²SCAN+rVV10", "starting_structure": "a calculated one from the Alexandria database"}, "values": {"sites": {"Tl": {"Vzz_1e21_V_per_m2": -5.78, "asymmetry": 0.02}, "Ce": {"Vzz_1e21_V_per_m2": null}, "U": {"Vzz_1e21_V_per_m2": null}, "S1": {"Vzz_1e21_V_per_m2": 1.37, "asymmetry": 0.82, "Vzz_axis": "at 49° to its shortest bond (to U)", "isotope": "33S", "quadrupole_coupling_size_MHz": 2.3, "highest_NQR_line_MHz": 1.27}, "S2": {"Vzz_1e21_V_per_m2": -1.71, "asymmetry": 0.77, "Vzz_axis": "towards a neighbouring U", "isotope": "33S", "quadrupole_coupling_size_MHz": 2.88, "highest_NQR_line_MHz": 1.58}}}, "ground_state": {"method": "r²SCAN+rVV10", "program": "dft", "energy_above_hull_meV_per_atom": 80, "magnetic_order": "ferromagnetic", "kind_of_order_is_decided_in_this_method": false}, "notes_on_the_results": {"notes": ["In 10²¹ V/m², Vzz comes out as +8.67 (asymmetry 0.38) at Ce and +9.68 (asymmetry 0.35) at U. That isn't given as a value, since the f shell may be partly filled, and this calculation can't be relied on for which of its orbitals are filled.", "By Löwdin's projections, S1's p orbital along the axis of Vzz holds 1.51 electrons, and the two across it 1.55 each on average; S2's p orbital along the axis of Vzz holds 1.56 electrons, and the two across it 1.52 each on average. These counts move charge from anions to cations, so they compare only between sites with like neighbours, and to about 0.03 electron. In our tests an imbalance of under 0.2 electron followed the gradient poorly.", "At Tl, a coarser mesh of k-points may change the gradient by up to a quarter, or by 0.04 × 10²¹ V/m² where it is small.", "Where the asymmetry is near 1, Vzz's sign and axis say little.", "The remaining notes are on the crystal's structure and ground state.", "The magnetic order is undecided, since the lowest states are too close to rank with confidence.", "Spin–orbit coupling takes the ground state's density of states at the Fermi level from 0.29 to 0.36 per eV per atom."]}, "run_times": {"this_property": ["r²SCAN+rVV10 single point with electric field gradients, 2 runs (11 atoms, spin-polarised): 7.2 min (294 k-points) and 19 min (648 k-points) on 16 vCPUs (Intel Xeon).", "r²SCAN+rVV10 single point (11 atoms, 288 k-points, spin-polarised): 8.0 min on 16 vCPUs (Intel Xeon).", "Together these used 9.0 vCPU-hours."]}}